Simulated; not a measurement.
{"molecule": "Cu(N2)", "what": "How (dinitrogen)copper ionises, takes up an electron and breaks into ions, in the gas", "formula": "CuN2", "ligands": {"N2": "dinitrogen"}, "about": "Each species is calculated as one molecule in vacuum, in its lowest form found. Molecules are chosen to fill series, and some have never been made.", "note": "Cu(N2) has its N2 only loosely held, 3.3 Å from Cu at the nearest, with no true bond.", "series": ["The ions of M(N2), in the gas", "The ions of CuL (L neutral), in the gas", "Ions by the loss of N2 from M(N2), in the gas", "Ions by the loss of L from CuL (L neutral), in the gas"], "method": {"program": "PySCF 2.15.1, with density fitting. Our own code converges most of its orbitals, by direct minimisation, moves the atoms, and does some of its sums in a faster order.", "structures": "Relaxed in ωB97X-D3(BJ) and def2-TZVP (def2-SVP on C and H past 12 atoms), with core potentials beyond Kr, and with diffuse s and p functions for an anion. Differences of its forces gave the harmonic vibrations. Hirshfeld's charges and spins rest on spherical, spin-restricted Hartree–Fock atoms in their ground configurations, with fractional fillings.", "search": "A neutral's shapes, conformers and spins were searched with the learned potential OrbMol-v2, and then with DFT. Each ion was relaxed in its likely spins, first in def2-SVP, from the neutral's structure, from forms that the potential proposed and, with up to 8 atoms, from stretched and bent ones. It's the lowest form that any start reached, even if its bonds changed. Other isomers weren't searched for, and may lie lower.", "energies": "Differences of single points on those structures, with all electrons and scalar relativity (X2C), in x2c-TZVPPall with diffuse s, p and d functions (on H, x2c-TZVPall with a diffuse s). Each electronic state is the lowest found in ωB97X-D3(BJ), and the other methods start from it. Open shells are unrestricted, and so is a singlet where that was found to lower it. The main method is ωB97M-V, whose VV10 term is added after convergence, and B2GP-PLYP is a double hybrid. Each species has the spin that is lowest in ωB97M-V, unless all three other functionals put another lower. PBE0, and r²SCAN more so, tend to spread a hole or an extra electron too widely, which makes such ions too stable. An anion counts only if it holds its electron, in ωB97M-V and at its own structure, since the energy of one that doesn't depends on the basis.", "CCSD(T)": "On BHandHLYP's determinant of the same state, in x2c-QZVPPall with diffuse s to f functions (on H, x2c-TZVPPall with diffuse s and p). The empty orbitals are cut to the natural ones with fillings over about 10⁻⁴, and MP2 adds the rest. The valence is correlated, with the outer core of groups 1 to 12 and the filled d shell of groups 13 and 14. It isn't extrapolated to a complete basis.", "shared_terms": "Every method's value includes the same spin–orbit shift, from two-component X2C with Boettger's screening, in a split-valence basis, with 30% exact and 70% non-collinear Slater exchange, whose spin part is scaled where a transition metal's spin would otherwise change. In tests that scaling itself lowered a state by up to 0.14 eV (2% of an ionisation energy), and which states had it isn't recorded. The shift can also miss much of a degenerate level's lowering, which matters most in small radicals of heavy metals. Adiabatic values and thresholds are for 0 K, with the same unscaled zero-point energies. Vertical ones have none. An affinity is positive where the anion lies below the neutral.", "neutrals_whose_search_was_refined_in_PBE0-D3(BJ)_in_dft": ["N2"]}, "checks_against_measurements": ["On 24 measured vertical ionisation energies of transition metals' compounds (d⁰ and d¹⁰ halides and oxides, metallocenes and two carbonyls), ωB97M-V is off by a mean of 0.22 eV (2.3%), which passes the limit of 5% that was set beforehand, as do its trends. It had no case like this one, so this counts as unchecked.", "On 23 measured adiabatic ionisation energies of transition metals' compounds (small oxides, carbonyls, Cp compounds and three monofluorides), ωB97M-V is off by a mean of 0.22 eV (2.9%), which passes the limit of 5% that was set beforehand, as do its trends. It had no case like this one, so this counts as unchecked.", "On 36 measured adiabatic electron affinities of transition metals' compounds (mostly oxides and carbonyls, with only two halides), ωB97M-V is off by a mean of 0.20 eV (9.8%), which passes the limit of 12% that was set beforehand, as do its trends. It had no case like this one, so this counts as unchecked.", "On 14 measured vertical detachment energies (two thirds of them of metal halides' closed-shell anions), ωB97M-V is off by a mean of 0.13 eV (2.7%), but that is too few to judge. It gave no value for 1 more. Its mean signed error is -2.0%, and its largest is 0.22 eV. Its differences between related molecules are 17% off, and 5 of the 5 that are clearly not zero have the right sign. The other methods' mean errors are PBE0-D3(BJ) 11.1% on 14, r²SCAN-D4 15.0% on 14, B2GP-PLYP-D3(BJ) 5.4% on 14, CCSD(T) 1.2% on 14.", "On 16 measured thresholds of dissociative ionisation (of halomethanes, three hydrides and three carbonyls), ωB97M-V is off by a mean of 0.25 eV (2.1%), which passes the limit of 3% that was set beforehand, as do its trends. It had no case like this one, so this counts as unchecked.", "Vertical affinities and the other thresholds have no check of their own."], "check_of_the_search": "120 of these molecules, of up to 25 atoms, were drawn at random and calculated again from other starts, with twice the search. Of 63 main-group ones, 59 kept their ionisation energies and adiabatic affinity within 0.05 eV (about 0.5% of an ionisation energy), and in 1 a value changed by over 0.2 eV or only one search found the ion. Of 57 with a transition metal, 54 kept their ionisation energies and adiabatic affinity within 0.05 eV (about 0.5% of an ionisation energy), and in none a value changed by over 0.2 eV or only one search found the ion.", "check_in_a_second_code": "Psi4 1.11 repeated ωB97M-V's single points for 56 small molecules drawn at random, from its own first guess and with no search for the electronic state. Of 99 adiabatic ionisation energies and affinities, 88 agree within 0.02 eV (about 0.2% of an ionisation energy, or 1% of an affinity), and 9 differ by over 0.1 eV. In 8 of those Psi4's total energies are the higher, as they would be if it stopped in a higher state. The median difference is 0.3 meV. ", "doubts": ["Some of these results are doubtful; see the notes after them."], "ionisation": {"vertical_ionisation_energy": {"eV": {"ωB97M-V": 7.57, "PBE0-D3(BJ)": 7.86, "r²SCAN-D4": 8.14, "B2GP-PLYP-D3(BJ)": 7.71, "CCSD(T)": 7.6}, "agreement": "They agree on its sign, and span 0.57 eV (8% of ωB97M-V's).", "of_which_eV": {"spin–orbit": 0.0}}, "adiabatic_ionisation_energy": {"the_ion_is": "rearranged", "eV": {"ωB97M-V": 6.69, "PBE0-D3(BJ)": 6.89, "r²SCAN-D4": 6.93, "B2GP-PLYP-D3(BJ)": 6.76, "CCSD(T)": 6.63}, "agreement": "They agree on its sign, and span 0.30 eV (4% of ωB97M-V's).", "of_which_eV": {"zero-point": 0.04, "spin–orbit": 0.0}}, "the_ion's_relaxation_from_the_neutral's_structure_in_ωB97M-V_eV": -0.92, "the_orbital_that_is_emptied_in_ωB97M-V": {"percent_on": {"Cu 4s": 92, "beyond the free atoms' filled and partly filled shells": 7}, "rms_radius_Å": 1.7, "without_that_electron_it_is_a": "singlet"}, "notes": ["Cu(N2)⁺ has 1 new Cu–N contact at a bonding distance (1.96 Å).", "A spectrum is unlikely to show the adiabatic value, since that form is so unlike the neutral, and a barrier may lie between them."]}, "attachment": {"vertical_electron_affinity": {"eV": {"ωB97M-V": 1.06, "PBE0-D3(BJ)": 1.07, "r²SCAN-D4": 1.26, "B2GP-PLYP-D3(BJ)": 1.03, "CCSD(T)": 1.2}, "agreement": "They agree on its sign, and span 0.23 eV (22% of ωB97M-V's).", "of_which_eV": {"spin–orbit": 0.0}}, "adiabatic_electron_affinity": {"eV": {"ωB97M-V": 1.13, "PBE0-D3(BJ)": 1.1, "r²SCAN-D4": 1.26, "B2GP-PLYP-D3(BJ)": 1.08, "CCSD(T)": 1.25}, "agreement": "They agree on its sign, and span 0.18 eV (16% of ωB97M-V's).", "of_which_eV": {"zero-point": 0.0, "spin–orbit": 0.0}}, "anion's_vertical_detachment_energy": {"eV": {"ωB97M-V": 1.12, "PBE0-D3(BJ)": 1.11, "r²SCAN-D4": 1.27, "B2GP-PLYP-D3(BJ)": 1.09, "CCSD(T)": 1.26}, "agreement": "They agree on its sign, and span 0.18 eV (16% of ωB97M-V's).", "of_which_eV": {"spin–orbit": 0.0}}, "the_ion's_relaxation_from_the_neutral's_structure_in_ωB97M-V_eV": -0.07, "the_extra_electron's_orbital_in_the_relaxed_anion_in_ωB97M-V": {"percent_on": {"Cu 4s": 100}, "rms_radius_Å": 2.2, "without_that_electron_it_is_a": "doublet"}}, "breaking": {"a_threshold_is": "The least energy that an electron has to bring, for two parts at rest in their lowest forms. An ion can appear later than that, since no barrier or rate of breaking is calculated, and attachment happens only at the molecule's resonances, which aren't calculated either. A negative threshold means that the step gives out energy. To break a bond into neutrals or an ion pair, an electron usually has to excite the molecule first, which can take several eV more than the energy given. Only the breaks that are listed were calculated, and another, such as one within a ligand or the loss of H2 or HX, may need less.", "breaks": [{"parts": [{"species": "Cu", "name": "copper atom", "spins": {"Cu": "doublet", "Cu⁺": "singlet", "Cu⁻": "singlet"}, "in_ωB97M-V_eV": {"adiabatic ionisation energy": 7.7, "adiabatic electron affinity": 1.09}}, {"species": "N2", "name": "nitrogen", "spins": {"N2": "singlet", "N2⁺": "doublet"}, "in_ωB97M-V_eV": {"adiabatic ionisation energy": 15.95}, "notes": ["No form of N2⁻ was found that holds its electron and lies less than 1 eV above N2, in ωB97X-D3(BJ) and without zero-point energy."]}], "thresholds": [{"bond dissociation energy at 0 K": "Cu(N2) → Cu + N2", "eV": {"ωB97M-V": 0.0, "PBE0-D3(BJ)": 0.02, "r²SCAN-D4": 0.02, "B2GP-PLYP-D3(BJ)": 0.01, "CCSD(T)": 0.01}, "agreement": "They leave its sign open, as one is within 0.05 eV of zero, and span 0.02 eV.", "of_which_eV": {"zero-point": -0.01, "spin–orbit": 0.0}}, {"dissociative ionisation": "e⁻ + Cu(N2) → Cu⁺ + N2 + 2 e⁻", "eV": {"ωB97M-V": 7.69, "PBE0-D3(BJ)": 8.01, "r²SCAN-D4": 8.29, "B2GP-PLYP-D3(BJ)": 7.84, "CCSD(T)": 7.75}, "agreement": "They agree on its sign, and span 0.60 eV (8% of ωB97M-V's).", "of_which_eV": {"zero-point": -0.01, "spin–orbit": 0.0}, "dissociation_energy_of_Cu(N2)⁺_into_these_in_ωB97M-V_eV": 1.0}, {"dissociative ionisation": "e⁻ + Cu(N2) → Cu + N2⁺ + 2 e⁻", "eV": {"ωB97M-V": 15.95, "PBE0-D3(BJ)": 15.75, "r²SCAN-D4": 15.58, "B2GP-PLYP-D3(BJ)": 15.58, "CCSD(T)": 15.56}, "agreement": "They agree on its sign, and span 0.39 eV (2% of ωB97M-V's).", "of_which_eV": {"zero-point": -0.01, "spin–orbit": 0.0}, "dissociation_energy_of_Cu(N2)⁺_into_these_in_ωB97M-V_eV": 9.26}, {"dissociative attachment": "e⁻ + Cu(N2) → Cu⁻ + N2", "eV": {"ωB97M-V": -1.1, "PBE0-D3(BJ)": -1.07, "r²SCAN-D4": -1.22, "B2GP-PLYP-D3(BJ)": -1.05, "CCSD(T)": -1.22}, "agreement": "They agree on its sign, and span 0.17 eV (15% of ωB97M-V's).", "of_which_eV": {"zero-point": -0.01, "spin–orbit": 0.0}, "dissociation_energy_of_Cu(N2)⁻_into_these_in_ωB97M-V_eV": 0.03}, {"ion pair": "e⁻ + Cu(N2) → Cu⁻ + N2⁺ + e⁻", "eV": {"ωB97M-V": 14.86, "PBE0-D3(BJ)": 14.66, "r²SCAN-D4": 14.34, "B2GP-PLYP-D3(BJ)": 14.51, "CCSD(T)": 14.32}, "agreement": "They agree on its sign, and span 0.54 eV (4% of ωB97M-V's).", "of_which_eV": {"zero-point": -0.01, "spin–orbit": 0.0}}]}], "notes": ["In ωB97M-V the lowest dissociative ionisation here is e⁻ + Cu(N2) → Cu⁺ + N2 + 2 e⁻, at 7.69 eV. It's the lowest in the other methods too."]}, "structures": [{"species": "Cu(N2)", "spin": "doublet", "⟨S²⟩_in_ωB97M-V": 0.75, "starts_relaxed": {"by the learned potential": 8, "by DFT": 5}, "in_ωB97X-D3(BJ)": {"parts": [{"part": "Cu", "count": 1, "Hirshfeld_charge_e": 0.0, "Hirshfeld_spin": 0.97}, {"part": "N2", "count": 1, "distances_Å": {"Cu–N": 3.325}, "Hirshfeld_charge_e": 0.0, "Hirshfeld_spin": 0.03}], "zero_point_energy_eV": 0.16, "harmonic_wavenumbers_cm⁻¹": "30 62 2489", "atoms_Å": "Cu 0.000 0.000 0.000; N 0.087 -2.482 2.211; N 1.008 -2.618 2.780"}}, {"species": "Cu(N2)⁺", "spin": "singlet", "spins_relaxed": ["singlet", "triplet"], "starts_relaxed": {"by the learned potential": 18, "by DFT": 7}, "in_ωB97X-D3(BJ)": {"parts": [{"part": "Cu", "count": 1, "Hirshfeld_charge_e": 0.81}, {"part": "N2", "count": 1, "distances_Å": {"Cu–N": 1.964}, "Hirshfeld_charge_e": 0.19}], "zero_point_energy_eV": 0.201, "harmonic_wavenumbers_cm⁻¹": "215 218 292 2511", "atoms_Å": "Cu 0.000 0.000 0.000; N -0.612 1.612 0.942; N -0.950 2.506 1.464"}}, {"species": "Cu(N2)⁻", "spin": "singlet", "spins_relaxed": ["singlet", "triplet"], "starts_relaxed": {"by the learned potential": 28, "by DFT": 12}, "in_ωB97X-D3(BJ)": {"parts": [{"part": "Cu", "count": 1, "Hirshfeld_charge_e": -0.97}, {"part": "N2", "count": 1, "distances_Å": {"Cu–N": 4.945}, "Hirshfeld_charge_e": -0.03}], "zero_point_energy_eV": 0.159, "harmonic_wavenumbers_cm⁻¹": "18 59 2496", "atoms_Å": "Cu 0.000 0.000 0.000; N -0.221 -3.770 3.192; N 0.800 -3.432 3.373"}}], "notes_on_the_results": {"doubts": ["ωB97M-V is 0.54 eV from CCSD(T) for e⁻ + Cu(N2) → Cu⁻ + N2⁺ + e⁻ (and over 0.35 eV for 1 more threshold), so the main value is unsure."]}, "run_times": ["search over shapes, conformers and spins, with the learned potential OrbMol-v2 (3 atoms): 13 s on 4 vCPUs (AMD EPYC).", "ωB97X-D3(BJ) relaxations of a neutral species, with its vibrations, and its single points in four functionals and with spin–orbit coupling, and its ions at that structure, its Hartree–Fock orbitals and its dipole in small fields, in PySCF, 3 runs (1 to 3 atoms): 27 to 299 s each on 4 vCPUs (AMD EPYC).", "CCSD(T) in a quadruple-zeta basis, in PySCF, 6 runs (3 atoms): 30 to 121 s each on 8 vCPUs (AMD EPYC, Intel Xeon).", "search over the ions' shapes, conformers and spins, with the learned potential OrbMol-v2 (3 atoms): 23 s on 4 vCPUs (Intel Xeon).", "ωB97X-D3(BJ) relaxations of a cation, with its vibrations, and its single points in four functionals and with spin–orbit coupling, in PySCF, 3 runs (1 to 3 atoms): 14 to 117 s each on 4 vCPUs (AMD EPYC).", "ωB97X-D3(BJ) relaxations of an anion, with its vibrations, and its single points in four functionals and with spin–orbit coupling, in PySCF, 2 runs (1 to 3 atoms): 33 to 241 s each on 4 vCPUs (AMD EPYC).", "CCSD(T) in a quadruple-zeta basis, in PySCF, 5 runs (1 to 2 atoms): 12 to 32 s each on 4 vCPUs (AMD EPYC).", "ωB97X-D3(BJ) relaxations of an anion, in PySCF (2 atoms): 14 s on 4 vCPUs (AMD EPYC)."]}